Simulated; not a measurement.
{"formula": "Sr2ZrO4", "space_group": "Pbam", "property": "point defect", "of": {"defect": "Zr on Sr's site"}, "method": {"name": "r²SCAN supercell at one k-point, searched from several starting structures in PBEsol, corrected for its size, and set against HSE06's band edges", "program": "VASP 6.6.1, with our DFT code for the band edges and the permittivity, and pydefect 0.10.1 for the correction"}, "notes": ["Charges from +2 to 0 were calculated, in a supercell of 84 atoms whose images lie 11.8 Å apart. There, at one mean-value k-point, away from Γ, VASP relaxed twelve defect structures with PBEsol, and then, with r²SCAN, the best at each charge that the defect held. A relaxation stops, often at its first step in the second functional, once it is predicted to gain under 4 meV more in the first or 8 meV in the second, and that gain is counted. One that runs out of steps may have up to 50 meV left. The size correction (after Kumagai and Oba) uses a static permittivity of 12 to 50 by axis.", "Each charge's spin was chosen at a k-point that splits degenerate levels, and in PBEsol unless another came close there, so a higher one may be the true one. Only the nearest neighbours are listed, so longer bonds may be left out. HSE06 often makes so wide a gap too narrow, by a few tenths of an eV or, in the widest, by over 2 eV, so levels may lie further from one edge or both than is given, and one just inside the true gap may be missed. The edges' error also passes into the formation energies of charged states, and of those with a shallow or localised carrier.", "The remaining notes are on the crystal's structure and ground state.", "The gap in r²SCAN is typically 20 to 30% too narrow, by our tests."], "caution": "Some of these results are doubtful; see the notes after them.", "values": {"host_band_gap_eV": 5.11, "stable_charges": [2, 1, 0], "further_charges_may_be_stable": true, "transition_levels": [{"charges": "+2/+1", "above_valence_band_eV": 4.39, "below_conduction_band_eV": 0.72, "kind": "electron localised at the defect"}, {"charges": "+1/0", "above_valence_band_eV": null, "below_conduction_band_eV": null}], "formation_energy_with_fermi_level_at_valence_band_top_eV": {"+2": -7.03, "+1": -2.64, "0": 2.37}, "formation_energy_with_fermi_level_in_mid_gap_eV": -1.92, "growth_for_these_energies": {"favours_the_defect": "most", "chemical_potentials_from_elements_at_0_K_eV": {"Zr": -0.11, "Sr": 0.0}, "in_equilibrium_with": ["the phases into which the crystal would decompose, in its place", "elemental Sr", "solid SrO from the Materials Project", "solid SrZrO₃ from the Materials Project"]}, "opposite_growth": {"chemical_potentials_from_elements_at_0_K_eV": {"Zr": -9.81, "Sr": -4.85}, "in_equilibrium_with": ["the phases into which the crystal would decompose, in its place", "O₂ gas at 1000 K and 1 bar", "solid SrO from the Materials Project", "solid SrZrO₃ from the Materials Project"], "adds_to_formation_energy_eV": 4.85}, "unpaired_electrons": {"+2": 0, "+1": 1, "0": 2}, "capture_of_a_carrier": {"charge_before": 1, "captures": "hole", "zero_phonon_line_eV": 4.39, "relaxation_energy_eV": 1.04, "mean_phonon_energy_meV": 60, "huang_rhys_factor": 17.3, "classical_barrier_to_nonradiative_capture_eV": 2.69, "emission_peak_if_radiative_eV": 3.35, "emission_width_at_300_K_eV": 0.65}}, "structure": {"cell": {"a": 6.052, "b": 10.252, "c": 3.381}, "sites": [["Sr", "4g", 0.0669, 0.3204, 0], ["Zr", "2b", 0, 0, 0.5], ["O", "4g", 0.2146, 0.0458, 0], ["O", "4h", 0.1322, 0.8139, 0.5]], "relaxed_in": "r²SCAN", "starting_structure": "a calculated one from the Open Quantum Materials Database"}, "ground_state": {"method": "r²SCAN", "program": "our DFT code", "energy_above_hull_meV_per_atom": 30, "magnetic_order": "none"}, "notes_on_the_results": {"notes": ["Aligned by the mean electrostatic potential, HSE06's valence-band top lies 0.75 eV below r²SCAN's, and its conduction-band bottom 0.30 eV above r²SCAN's, whose gap is 4.06 eV with the supercell's settings. Unless it is said below, a deep level stays put while those edges move, so its depth changes by that edge's shift.", "At the level (+2/+1) the electron is localised on a single Zr (one with 6 O neighbours). Its energy is taken from the orbital that it fills, in the distorted cell with that orbital empty, since r²SCAN would spread it out, and moves with the conduction-band bottom from r²SCAN to HSE06. The level (+1/0) isn't settled, since if the localised electron comes out too deep, it comes out too near the conduction band. The crossing (+2/0) doesn't depend on that, and lies 4.70 eV above the valence-band top.", "At a charge of +2, it has 7 O at 2.15 to 3.07 Å, where Sr had 7 O at 2.49 to 2.95 Å. At a charge of 0, with two unpaired electrons and 67% of the atoms' spin on one Zr, it has 7 O at 2.29 to 2.99 Å, where Sr had 7 O at 2.49 to 2.95 Å. At a charge of +1 the defect has the localised electron. 67% of its orbital is on one Zr. The Zr's 6 bonds to O, of 2.15 to 2.33 Å, lengthen by between 0.01 and 0.15 Å.", "These energies put the crystal 30 meV per atom above its competing phases of other formulas, which is within the functional's error, so it is taken as level with them, which narrows the chemical potentials' range or fixes them.", "At a charge of +1 the defect can capture a hole from the valence-band top, which frees 4.39 eV. The atoms then move, by 1.8 amu^½ Å in mass-weighted distance, and give 1.04 eV to phonons, so the emission peaks at 3.35 eV. Of that relaxation, 0.42 eV is the correction for the cell's size, mostly for the ions' polarisation beyond it. The motion and its forces are only those within the cell. By the forces that set off that motion, the phonons' mean energy is 60 meV, and so the Huang–Rhys factor is 17. That makes the band 0.59 eV wide at half its height in the cold, and 0.65 eV at 300 K. The two states' parabolas cross 2.7 eV up, which is the classical barrier to capture without light. Any error in HSE06's gap passes into these energies. Stiff modes rule the phonons' mean energy, so the Huang–Rhys factor is a lower bound. The hole is taken from its band's edge, though by this method it first traps itself in this crystal, by 0.61 eV, which would lower the zero-phonon line by as much. In our tests in GaN, this method's emission peaks were 0.15 to 0.9 eV too low.", "Where Zr has a partly filled d or f shell, its levels are less sure, since r²SCAN misplaces such a shell. No run was made at a negative charge, since the search stops where PBEsol shows no level of the defect's own for more electrons, so such a state isn't ruled out.", "By this method an electron also traps itself in the perfect crystal, by 0.30 eV, so no more than the rest of its depth binds it to the defect.", "These numbers aren't settled, and are only for information. Counted from the valence-band top, the runs put the level (+1/0) at 5.01 eV.", "O₂ is taken as no richer than at 1000 K and 1 bar, and all else is at 0 K. With the Fermi level less than 3.52 eV above the valence-band top its energy is below zero, so it would form until it had pushed the Fermi level back.", "The remaining notes are on the crystal's structure and ground state.", "Another structure of this formula, one built by analogy in space group P4_2/ncm, lies 15 meV per atom below the crystal."], "on_the_method": {"known_error": "This sort of defect wasn't checked systematically, but donors' levels deeper than 0.1 eV were 0.4 eV from measured ones on average, and anion vacancies' 0.6 eV; formation energies were 0.5 eV off for Schottky and Frenkel pairs, nearly all in halides, and a like calculation of neutral oxygen vacancies was 0.8 eV off."}}, "run_times": {"this_property": ["Our DFT code, r²SCAN single point (14 atoms, 48 k-points): 11 s on 4 vCPUs (AMD EPYC).", "Our DFT code, HSE06 single point with band energies (14 atoms, 30 k-points, bands at 3 k-points): 43 s on 16 vCPUs (AMD EPYC).", "Our DFT code, r²SCAN single point with band energies (14 atoms, 135 k-points, bands at 4 k-points): 17 s on 4 vCPUs (AMD EPYC).", "Our DFT code, r²SCAN DFPT Γ-point phonons, permittivity and Born charges with their ground state (14 atoms, 48 k-points, further k-points of its own for the field's response): 21 s on 16 vCPUs (AMD EPYC).", "pydefect, finite-size charge corrections, 14 runs: 2 to 9 s each on 4 vCPUs (AMD EPYC), summing to 62 s.", "Its runs, timed or not, include those on the perfect crystal, and any on an element, but not those behind its hull of competing phases."]}}